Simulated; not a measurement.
{"subject": "InAlP₂ with Ge on 6.25% of the In sites (6.8×10²⁰ cm⁻³)", "series": ["Dopants on 6.25% of the In sites of InAlP₂ (6.8×10²⁰ cm⁻³)", "Ge on In in InAlP₂"], "host": {"name": "InAlP₂", "space_group": "P-4m2", "conventional_vectors_ang": {"a": [0.0, -4.016, 0.0], "b": [4.016, 0.0, 0.0], "c": [0.0, 0.0, 5.694]}, "about": "Its lattice was relaxed beforehand in our DFT code, with r²SCAN. It's an ordered model of an alloy whose real crystals are usually disordered.", "conduction_edge_at": "M", "valence_edge_at": "Γ"}, "cell": {"about": "One neutral dopant in a periodic cell with the undoped lattice, so the dopants form an ordered array, all of them substitutional, with no pairs, clusters or compensating defects. It doesn't show whether so much can be dissolved, or how much of it would be active in a real sample. In particular, one neutral dopant can't form a negative DX centre by taking another's electron.", "formula": "In15Al16P32Ge", "nearest_dopants_apart_ang": 11.4, "vectors_ang": [[0.0, 0.0, -11.388], [8.033, 8.033, 5.694], [8.033, -8.033, -5.694]]}, "structure": {"method": "r²SCAN in VASP 6.6.1 (our patched build), on a k-mesh of 3×3×3, through Γ, with our own optimiser. PBEsol first relaxed 6 starts with no symmetry in a cell of 64 atoms: the dopant on its site, with its neighbours moved out or in, with a bond broken in either of two ways, and shaken. r²SCAN then relaxed the lowest few there, each with the symmetry that it nearly had, and the best once more with no symmetry and a bond stretched. A form with less symmetry is taken only if it's lower by about 0.03 eV. In r²SCAN, a dopant whose valence differs from the replaced atom's began with a moment, and unless one is given lost it, or was lower without it. A hybrid's own relaxation, which wasn't run, might trap a carrier that this leaves free.", "site": "In site, beside 4 P", "point_group": "-42m", "keeps_the_site's_symmetry": true, "dopant's_move_ang": 0.0, "bonds_ang": ["P 2.459", "P 2.459", "P 2.459", "P 2.459"], "moment_bohr_magnetons": 0.93, "the_replaced_atom's_bonds_ang": ["P 2.538", "P 2.538", "P 2.538", "P 2.538"], "atoms_near_the_dopant_ang": ["Ge 0.000 0.000 0.000", "P 0.000 1.939 1.512", "P 1.939 0.000 -1.512", "P -1.939 0.000 -1.512", "P 0.000 -1.939 1.512", "In 3.992 0.000 0.000", "In -3.992 0.000 0.000", "In 0.000 3.992 0.000", "In 0.000 -3.992 0.000", "Al 2.006 1.992 2.832", "Al -2.006 1.992 2.832", "Al -1.992 -2.006 -2.832", "Al 1.992 -2.006 -2.832", "Al 1.992 2.006 -2.832", "Al -1.992 2.006 -2.832", "Al -2.006 -1.992 2.832", "Al 2.006 -1.992 2.832"]}, "lattice_strain": {"method": "r²SCAN in VASP 6.6.1 (our patched build): the doped cell's stress, less the undoped cell's and corrected for the plane waves' cutoff and the forces left on its atoms, over the host's stiffness. This is the strain that would free the cell, to first order, averaged over the dopant's orientations. It includes the free carriers' own effect. The bands below are at the undoped lattice, and the gap's further change is the undoped host's under this strain, in r²SCAN.", "known_error": "Against measured lattices, for 17 dopants in Si, Ge, diamond, GaAs, GaSb and two oxides, the median error in the strain over the dopants' density was 0.25 Å³, or 9%, with every sign right, which passed our check. In those oxides, Nb's in SrTiO₃ was 1% too large, and Sn's in In₂O₃ 37% too small. It has no layered host.", "mean_linear_strain_percent": -0.133, "by_axis_percent": {"across c": -0.187, "along c": -0.026}, "linear_strain_over_the_dopants'_density_ang3": -1.96, "gap's_further_change_eV": -0.012}, "bands": {"method": "Each method is a self-consistent run in VASP 6.6.1 (our patched build) on the structure above, with a Gaussian smearing of 0.08 eV and no spin–orbit coupling. Our own script unfolds its orbitals by projecting them on the host's Bloch states. A doped cell's band edge is where most of the weight of the host's edge state has gone, so the dopant's own states may lie in the gap beyond it. Where the dopant splits degenerate states, an edge or valley is the mean of those that fold onto one k-point of the cell. Changes are from the same cell with no dopant, and an edge's own shift is against the mean potential at the cores of the host's atoms beyond the dopant's neighbours. A share on an atom is that of the weight within all the atoms' spheres. Carriers count as free where over half of their orbital (or 35%, if that gives a whole number of them) lies on the host's few states nearest the edge, or nearly all on its nearest dozen, and the edge itself holds some. Two filled orbitals that share one such state evenly count as one. The plane waves reach 430 eV, with the PAW files Al_GW, Ge_d_GW, In_d_GW and P_GW. Levels are from the doped cell's valence edge, and their ranges are over the k-points that were run. The dopant's own are the states with over a quarter of their weight on it, within the energies that were looked at. For these levels, an edge that isn't well defined is taken as the undoped cell's, aligned by the potential at the cores, or, in a cell with no free carriers or partly filled band, as its lowest empty level, if that is higher.", "known_error": "Which of a dopant's carriers are bound, and its own levels, weren't checked against measurements, and one dopant in a cell can't be a mixture of charge states. Mo on 6.25% of In₂O₃'s In sites has no free electrons here in HSE06, though measured Mo-doped films have 2 to 5×10²⁰ cm⁻³. In our tests on F in ZnO and Al in Si, a cutoff of 620 eV with finer grids moved the meta-GGAs' change of gap, Fermi level and mass by at most 1%. For Al in 54 atoms of Si, a finer k-mesh moved HSE06's by 3%, 1% and under 1%. The array's shape matters. For 147 dopants in two shapes of cell, scaled to one concentration, r²SCAN's change of gap differed by a median of 0.012 eV (28% of it), and for one in ten by over 0.04 eV, or more than its own size. ", "r²SCAN, a meta-GGA": {"k_mesh": "5×5×5, through Γ", "spin": "It was started with a moment, and the array's moments are all parallel. An edge's level is the two spins' mean.", "outcome": "It gives no free carriers.", "moment_bohr_magnetons": {"cell": 0.93, "in_the_dopant's_sphere": 0.15, "in_its_neighbours'": 0.26}, "undoped_gap_eV": 1.92, "gap_change_eV": -0.021, "conduction_edge": {"shift_eV": -0.049, "weight_kept_percent": 97, "on_the_dopant_percent": 5.0, "minority_spin_over_majority_eV": 0.023}, "valence_edge": {"shift_eV": -0.028, "weight_kept_percent": 98, "on_the_dopant_percent": 0.4, "minority_spin_over_majority_eV": 0.014}, "gap_between_the_cell's_filled_and_empty_bands_at_the_k_points_run_eV": 0.011, "next_valleys": [{"band": "conduction", "at": "0.21 of the way from Γ to Z", "from_the_edge_when_undoped_eV": 0.134, "change_eV": null}, {"band": "conduction", "at": "R", "from_the_edge_when_undoped_eV": 0.267, "change_eV": null}], "impurity_bands_in_the_gap": [{"spin": "majority", "mean_eV": 1.6, "range_eV": [1.43, 1.67], "filled_percent": 97, "on_the_dopant_percent": 27, "on_its_neighbours_percent": 41, "can_hold_electrons": 1}], "dopant's_own_levels": [{"shell": "s", "lies": "in the gap", "spin": "majority", "mean_eV": 1.61, "range_eV": [1.52, 1.67], "filled_percent": 96, "on_the_dopant_percent": 27}], "energies_looked_at_eV": [-1.2, 4.3], "notes": ["The cell's own gap is narrower than that between these edges, since other states lie between them."]}, "TASK, a meta-GGA made for band gaps": {"k_mesh": "5×5×5, through Γ", "spin": "It was started with a moment, and the array's moments are all parallel. An edge's level is the two spins' mean.", "outcome": "The dopant mixes so strongly with the host's conduction band that its electrons are neither clearly free nor clearly bound, so they are given no number, Fermi level or mass.", "moment_bohr_magnetons": {"cell": 0.98, "in_the_dopant's_sphere": 0.2, "in_its_neighbours'": 0.29}, "undoped_gap_eV": 2.321, "conduction_edge": {"note": "It isn't well defined, since the dopant spreads its weight over levels that lie well apart.", "split_in_the_majority_spin_between": [{"shift_eV": -0.601, "weight_percent": 42}, {"shift_eV": 0.214, "weight_percent": 53}]}, "valence_edge": {"shift_eV": -0.028, "weight_kept_percent": 98, "on_the_dopant_percent": 0.4, "minority_spin_over_majority_eV": 0.017}, "gap_between_the_cell's_filled_and_empty_bands_at_the_k_points_run_eV": 0.097, "next_valleys": [{"band": "conduction", "at": "0.21 of the way from Γ to Z", "from_the_edge_when_undoped_eV": 0.366, "change_eV": null}, {"band": "conduction", "at": "R", "from_the_edge_when_undoped_eV": 0.37, "change_eV": null}], "conduction_band_at_the_level_that_one_electron_for_each_dopant_would_reach": {"slope_over_the_undoped_band's": 0.97, "at_each_pair_of_k_points": [0.99, 0.99, 0.93], "with_only_the_seven_nearest_put_down_to_the_array": 0.94, "with_the_array's_own_slowing": 0.79, "weight_kept_percent": 95, "on_the_dopant_percent": 4.5, "mostly_in_its_shell": "p", "on_the_replaced_atom_when_undoped_percent": 2.7}, "impurity_bands_in_the_gap": [{"spin": "majority", "mean_eV": 1.89, "range_eV": [1.75, 1.97], "filled_percent": 99, "on_the_dopant_percent": 29, "on_its_neighbours_percent": 45, "can_hold_electrons": 1}, {"spin": "minority", "mean_eV": 2.28, "range_eV": [2.06, 2.37], "filled_percent": 1, "on_the_dopant_percent": 27, "on_its_neighbours_percent": 40, "can_hold_electrons": 1}], "dopant's_own_levels": [{"shell": "s", "lies": "in the gap", "spin": "majority", "mean_eV": 1.9, "range_eV": [1.75, 1.97], "filled_percent": 99, "on_the_dopant_percent": 29}], "energies_looked_at_eV": [-1.2, 5.0], "notes": ["This method puts another state lowest at the conduction edge's k-point than the others do, so its edge and its change of gap are that state's."]}, "LAK, a meta-GGA made for gaps and bonding": {"k_mesh": "5×5×5, through Γ", "spin": "It was started with a moment, and the array's moments are all parallel. An edge's level is the two spins' mean.", "outcome": "It gives no free carriers.", "moment_bohr_magnetons": {"cell": 1.0, "in_the_dopant's_sphere": 0.2, "in_its_neighbours'": 0.29}, "undoped_gap_eV": 2.325, "gap_change_eV": -0.026, "conduction_edge": {"shift_eV": -0.053, "weight_kept_percent": 96, "on_the_dopant_percent": 5.5, "minority_spin_over_majority_eV": 0.031}, "valence_edge": {"shift_eV": -0.027, "weight_kept_percent": 98, "on_the_dopant_percent": 0.4, "minority_spin_over_majority_eV": 0.015}, "gap_between_the_cell's_filled_and_empty_bands_at_the_k_points_run_eV": 0.185, "next_valleys": [{"band": "conduction", "at": "0.21 of the way from Γ to Z", "from_the_edge_when_undoped_eV": 0.137, "change_eV": 0.06}, {"band": "conduction", "at": "R", "from_the_edge_when_undoped_eV": 0.323, "change_eV": null}], "conduction_band_at_the_level_that_one_electron_for_each_dopant_would_reach": {"slope_over_the_undoped_band's": 1.09, "at_each_pair_of_k_points": [0.98, 0.99, 1.0, 1.3], "with_only_the_seven_nearest_put_down_to_the_array": 1.06, "with_the_array's_own_slowing": 0.92, "weight_kept_percent": 78, "on_the_dopant_percent": 5.6, "mostly_in_its_shell": "p", "on_the_replaced_atom_when_undoped_percent": 2.6}, "impurity_bands_in_the_gap": [{"spin": "majority", "mean_eV": 1.83, "range_eV": [1.7, 1.9], "filled_percent": 100, "on_the_dopant_percent": 28, "on_its_neighbours_percent": 44, "can_hold_electrons": 1}, {"spin": "minority", "mean_eV": 2.26, "range_eV": [2.08, 2.35], "filled_percent": 0, "on_the_dopant_percent": 26, "on_its_neighbours_percent": 37, "can_hold_electrons": 1}], "dopant's_own_levels": [{"shell": "s", "lies": "in the gap", "spin": "majority", "mean_eV": 1.84, "range_eV": [1.72, 1.9], "filled_percent": 100, "on_the_dopant_percent": 28}], "energies_looked_at_eV": [-1.2, 4.6], "notes": ["The cell's own gap is narrower than that between these edges, since other states lie between them."]}, "no_result": {"HSE06": "It wasn't run in this cell."}, "agreement": "The methods that give one agree on the number of free carriers. At the undoped lattice the gap narrows in r²SCAN and LAK."}, "run_times": ["PBEsol relaxation of a doped cell in VASP, 6 runs (64 atoms): 240 to 626 s each on 8 vCPUs (AMD EPYC, Intel Xeon).", "r²SCAN relaxation of a doped cell in VASP, 2 runs (64 atoms): 1,907 to 7,481 s each on 32 vCPUs (Intel Xeon).", "r²SCAN stress of the doped cell in VASP (64 atoms): 5,845 s on 32 vCPUs (AMD EPYC).", "r²SCAN stress of the undoped cell in VASP (64 atoms): 3,164 s on 32 vCPUs (AMD EPYC).", "r²SCAN bands of the doped cell in VASP (64 atoms): 3,597 s on 32 vCPUs (Intel Xeon).", "r²SCAN bands of the undoped cell in VASP (64 atoms): 1,957 s on 32 vCPUs (AMD EPYC).", "TASK bands of the doped cell in VASP (64 atoms): 2,886 s on 32 vCPUs (Intel Xeon).", "TASK bands of the undoped cell in VASP (64 atoms): 2,401 s on 32 vCPUs (AMD EPYC).", "LAK bands of the doped cell in VASP (64 atoms): 4,631 s on 32 vCPUs (AMD EPYC).", "LAK bands of the undoped cell in VASP (64 atoms): 1,348 s on 32 vCPUs (AMD EPYC)."]}